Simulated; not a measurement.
{"formula": "TlCaSbI6", "space_group": "P312", "property": "refractive index and optical absorption", "method": {"name": "r²SCAN with spin–orbit coupling, by independent particles, with the shift that would give HSE06's gap without the coupling, and without excitons, local fields or phonons", "program": "our DFT code", "known_error": "In our tests it missed 15 measured gaps of compounds of Tl, Pb or Bi by 0.4 eV on average, mostly too low, and eight refractive indices were 4% too high."}, "notes": ["Each transition is smeared by 0.1 eV, which limits how well an onset is placed.", "In our tests on five halides of Tl or Pb, HSE06's gap with the coupling was 0.4 to 1.0 eV narrower than the measured one.", "The remaining notes are on the crystal's structure and ground state.", "Without spin–orbit coupling, the gap in r²SCAN+rVV10 of a halide of Tl or Pb is typically about 10% too narrow.", "With spin–orbit coupling a gap in r²SCAN+rVV10 is usually too narrow, so it needn't be nearer the real one than the gap without."], "values": {"refractive_index_at_long_wavelengths": 2.39, "electronic_permittivity": 5.69, "refractive_index_at_589_nm": 2.72, "birefringence_at_long_wavelengths": 0.002, "birefringence_at_589_nm": 0.004, "abbe_number": null, "onset_of_direct_absorption_at_1_per_μm_eV": 2.44, "onset_above_band_gap_eV": 0.35, "onset_of_direct_absorption_at_10_per_μm_eV": 2.68, "direct_absorption_at_589_nm_per_μm": 0, "efficiency_of_an_ideal_solar_cell_0.5_μm_thick_by_direct_absorption_percent": 11.5}, "structure": {"cell": {"a": 7.833, "c": 7.374}, "sites": [["Tl", "1a", 0, 0, 0], ["Ca", "1d", "1/3", "2/3", 0.5], ["Sb", "1f", "2/3", "1/3", 0.5], ["I", "6l", 0.3669, 0.0083, 0.7414]], "relaxed_in": "r²SCAN+rVV10", "starting_structure": "a calculated one from the Alexandria database"}, "ground_state": {"method": "r²SCAN+rVV10", "program": "our DFT code", "energy_above_hull_meV_per_atom": 38, "magnetic_order": "none"}, "repeats": [{"of": "an absorption spectrum with spin–orbit coupling", "report": ["Where the record gives no value, any figure that this repeat has for it isn't a value either.", "Optical spectrum by independent particles, in VASP with r²SCAN and spin–orbit coupling, on the structure that r²SCAN+rVV10 relaxed in our DFT code, without excitons, local fields or phonons. It takes from our DFT code what the highest bands add to ε₁. Our own scripts give it the same shift.", "At our DFT code's k-points, r²SCAN's band gap with the coupling is 1.80 eV and its least direct gap 2.05 eV, against 1.77 and 2.03 eV in our DFT code.", "It gives: band gap, 2.11 eV; excess of the least direct gap over the band gap, 0.29 eV; refractive index at 589 nm, 2.70; birefringence at 589 nm, 0.002; electronic permittivity by independent particles, 5.68; long-wave birefringence by independent particles, 0.001.", "Above the gap VASP's k-mesh is too coarse for these to count: photon energy at which absorption reaches 1 per μm, 2.54 eV; height of the onset of absorption above the band gap, 0.42 eV; spread of the onset of absorption between polarisations, 0.09 eV; absorption coefficient at 589 nm, 0.00 per μm; limiting solar efficiency of a film 500 nm thick, 10.0%.", "The gap in HSE06, which sets the shift, wasn't repeated, and nor was the spectrum above the gap, for which VASP's k-mesh is too coarse."]}], "notes_on_the_results": {"notes": ["Every transition is moved up by 0.36 eV, which without the coupling would make the least direct gap 2.83 eV, as in HSE06. The coupling narrows r²SCAN's least direct gap by 0.44 eV, to 2.03 eV, which the shift makes 2.39 eV. It narrows r²SCAN's band gap by 0.42 eV, and the same change turns the 2.51 eV in HSE06 into 2.09 eV.", "Some polarisation reaches 1 per μm at 2.42 eV, and at 2.57 eV all of them do, a spread of 0.14 eV. By axis, it is first reached at 2.42 eV across c and 2.57 eV along c.", "Up to 9 eV, the mean ε₂, smoothed by 0.1 eV, has peaks of 6.6 at 3.7 eV and 4.4 at 7.9 eV.", "The mean index rises by 0.5553 from 656 to 486 nm, for an Abbe number of 3.1, which doesn't count, since the crystal absorbs at or near those wavelengths.", "Sunlight (AM1.5G) offers 12.7 mA/cm² above the band gap of 2.09 eV, of which a film 500 nm thick on a mirror, with no reflection at its front, absorbs 7.1 by direct transitions. With only the radiative loss of a perfect absorber with that gap, a film's efficiency would be 11.5%.", "Without the coupling, by the same functional and shift, absorption would reach 1 per μm at 2.83 eV, which is 0.32 eV above its band gap of 2.51 eV; the index at 589 nm would be 2.60; a film's efficiency would be 5.8%."]}, "run_times": {"this_property": ["Our DFT code, r²SCAN single point, 2 runs (9 atoms): 11 s (3×3×3 k-mesh) and 80 s (5×5×5 k-mesh) on 4 vCPUs (Intel Xeon).", "Our DFT code, r²SCAN single point with band energies, 3 runs (9 atoms, 3×3×3 k-mesh): from 29 s (bands at 16 k-points) to 59 s (bands at 39 k-points) on 4 vCPUs (Intel Xeon), summing to 2.2 min.", "Our DFT code, HSE06 single point with band energies (9 atoms, 3×3×3 k-mesh, bands at 5 k-points): 21 s on 16 vCPUs (AMD EPYC).", "Our DFT code, r²SCAN+SOC single point with band energies (9 atoms, 3×3×3 k-mesh, with a search for the band edges over many further k-points): 7 s on 16 vCPUs (AMD EPYC).", "Our DFT code, r²SCAN+SOC single point with independent-particle optics (9 atoms, 4×4×4 k-mesh, 16×16×16 k-mesh for the optics, 280 bands): 35 min on 16 vCPUs (Intel Xeon).", "Our DFT code, r²SCAN single point with independent-particle optics (9 atoms, 4×4×4 k-mesh, 16×16×16 k-mesh for the optics, 140 bands): 85 s on 16 vCPUs (AMD EPYC).", "Our DFT code, r²SCAN single point with independent-particle optics (9 atoms, 4×4×4 k-mesh, 140 bands, k·p interpolation between the k-points): 2.0 min on 4 vCPUs (Intel Xeon).", "Together these used 10 vCPU-hours."]}}